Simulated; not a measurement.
{"formula": "NaBa3FeO6", "space_group": "R-3c", "property": "a calculation that gave no result", "of": {"calculation": "magnetocrystalline anisotropy", "settings": {"functional": "r2SCAN", "self-consistent": false}}, "method": {"name": "magnetocrystalline anisotropy, for the crystal as relaxed in r²SCAN+U (U = 2.5 eV on Fe)", "program": "dft"}, "notes": ["The remaining notes are on the crystal's structure and ground state.", "In our tests on oxides, the gap in r²SCAN with a U missed measured ones by 0.5 eV on average, and was about as often too wide as too narrow.", "r²SCAN+U can choose the wrong magnetic order, or give one to a crystal that really has none."], "structure": {"cell": {"a": 10.019, "c": 11.745}, "sites": [["Na", "6a", 0, 0, 0.25], ["Ba", "18e", 0.3561, 0, 0.25], ["Fe", "6b", 0, 0, 0], ["O", "36f", 0.0142, 0.1611, 0.4043]], "relaxed_in": "r²SCAN+U (U = 2.5 eV on Fe)", "starting_structure": "a guess, made by putting other elements into another crystal's structure, and relaxing or resizing it with learned potentials"}, "ground_state": {"method": "r²SCAN+U", "program": "dft", "energy_above_hull_meV_per_atom": 0, "magnetic_order": "antiferromagnetic"}, "notes_on_the_results": {"notes": ["The anisotropy is not settled, since the spins' response to spin–orbit coupling comes out unstable in second variation. Self-consistent runs, which don't need that response, weren't made. An unstable response may be the method's fault, or the calculated collinear order may be no minimum."]}, "run_times": {"this_calculation": ["r²SCAN single point with force-theorem magnetic anisotropy, stopped by an error, 3 runs (22 atoms, 32 k-points, spin-polarised): 31 to 55 s each on 16 vCPUs (Intel Xeon), summing to 2.0 min.", "r²SCAN single point (22 atoms, 32 k-points, spin-polarised): 46 s on 4 vCPUs (Intel Xeon).", "pymatgen, Ewald sums of magnetic dipoles: 1 s on 4 vCPUs (AMD EPYC).", "Together these used 35 vCPU-minutes."]}}